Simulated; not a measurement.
{"film": "amorphous InGaZnO₄ of low density (5.24 g/cm³)", "defect": "one N in place of an O", "series": "N atoms in place of O in amorphous InGaZnO₄ of low density (5.24 g/cm³), from site to site", "method": "Plane-wave PAW DFT in our DFT code, at the one k-point (¼, ¼, ¼) and at the film's own fixed lattice. r²SCAN found the structures, with the middle of a smooth cutoff at 330 eV in the searches and then at 540 eV. HSE06, DD-PBE0 and HISS are single points at those structures, at 510 eV. DD-PBE0 has 1/ε∞ = 0.307 of exact exchange, by the film's calculated ε∞, and HISS is a double range-separated hybrid. An even number of electrons was relaxed without spin, and then tested for a lower magnetic state in r²SCAN, but not in the hybrids. \"HSE06, relaxed\" is no single point, but has each structure converged again in HSE06. At each charge DFT relaxed starting structures about the site. Where a first round of those gave a form of the wanted sort, with an even number of electrons, a learned potential proposed more. The lowest form of that sort was taken, which needn't be the lowest in the cell. Where hops were searched, it then settled, step by step, into any lower minimum that it reaches with its charge kept, either over less than 0.2 eV or, if that minimum is no hop away, by a way no higher than its lowest hop. The film wasn't annealed about it. At −1 it's the ion N³⁻ at the chosen O's site, or within 2.5 Å of it. At 0 that N has one hole, and at +1 it's bonded to a neighbouring O, wherever the two then lie. A lone N with two holes, or one that is bonded to several O, wasn't searched. A single hole counts as trapped if two atoms have at least 0.45 of its spin in r²SCAN, by Hirshfeld's moments. r²SCAN tends to spread a hole, and to distort the film too little about it. It may find none where a hybrid would, and the hybrids' single points may bind one too weakly. That, or a missed form, would make the correlation energy U too low. A formation energy has the Fermi level at the same method's conduction edge, counts N from ½N₂ and O from ½O₂ at rest, and has Kumagai and Oba's correction for a charge's images. A level (q/q′) is the Fermi level at which those charges' lowest forms tie. Unless they say otherwise, levels are counted from the same method's conduction edge in the perfect cell, with its atoms at rest, so a positive one is in the band. The valence edge is that cell's highest filled level, and a level under it means that the holes would rather be in the band. Two charges' forms may lie at different places, and what is calculated from both then includes the energy of that move. The edges are from a 2×2×2 mesh through Γ. Electrons that spread over more than a quarter of the atoms are the band's, and give no value. Atoms' charges and spins, lengths and harmonic wavenumbers are r²SCAN's, the last with all but the defect's own atoms held. A free energy adds the ideal gases, those atoms' modes and an O₂'s spin states, less the chosen O's three modes for each O of the film that those atoms include or replace, and no other change in the film's vibrations or edges. To see whether the glass itself had relaxed, each of r²SCAN's forms was undone and relaxed, which can miss a gain. A form one hop away wasn't, and may include one. It's the end of a hop that was recorded, and others may end lower. In, Ga and Zn count as bonded to O, F or N within 2.65, 2.35 and 2.5 Å, and to Cl within 0.35 more. Two anions are bonded within 2.1 Å, or 2.3 with Cl. A metal's count of O leaves out an added O₂. Its bond to O is broken or made if it passes that length by 0.15 Å on both sides. Coordinates are in Å from the middle of the defect's anions, or from the O that has most of a lone hole, as are a form's distances to the chosen site and to other forms. The film's change leaves out any atom that is added or taken out, with its bonds.", "film's_making": "The film is modelled by 8 cubic, periodic and stoichiometric cells of 168 atoms, with no surface and no hydrogen of their own. A learned potential cooled each from a melt, at 10 K/ps from 1,900 to 700 K, in a swollen box that it then released, which left it less dense, with wider voids. r²SCAN relaxed the cells to zero pressure, though a cube keeps a shear stress of about 1 GPa, and aged them: it put a vacancy (neutral, and +2) or a proton at each O, or a hydride beside each metal atom, relaxed, undid that and relaxed again, and kept any form that was over 0.04 eV lower with no O–O or metal–metal bond. A wider search can still find lower ones. A sputtered or ALD film isn't made so, and its structure may differ.", "known_errors": "At 30 sites of ten such defects in three compositions, r²SCAN's search was repeated with up to twice the starts and other random shakes. Of their 55 forms, 51 kept their energy within 0.05 eV. The other four differed by 0.3 to 0.5 eV (20 to 35% of r²SCAN's mean gap), two each way, so a search can miss a lower form. In cells four times as large, relaxed again in r²SCAN at the lower cutoff and with no new search, 55 formation energies moved by 0.13 eV, and 39 levels by 0.12 (root mean squares; both about 9% of that gap). Those of charged added O, of two holes and of two trapped electrons moved by up to 0.5. At the same structures, 16 r²SCAN levels differed in VASP by 0.04 eV, and 47 formation energies by 0.08 (root mean squares; 3 and 6% of that gap). From each method's conduction edge, 27 two-electron levels of added O, and of N, F or Cl in an O's place, lay on average 0.60 eV higher in r²SCAN than in the RPA with G₀W₀'s edge, and 0.42 higher in HSE06 (20 and 14% of G₀W₀'s gap). DD-PBE0's and HISS's differed from the RPA's by 2 and 4% of it (root mean squares).", "lab_check": "No energy or level of this defect in an amorphous film was compared with a measurement, so those and their trends with composition are unchecked. In crystals, the enthalpies of making Zn₃N₂, GaN and InN from their metals' oxides and N₂, with O₂ given off, were compared with measured ones, at 298 K and with r²SCAN's harmonic modes. HSE06's were 8% too low (0.39 eV for each N; a root mean square), which misses our bar of 0.2 eV, DD-PBE0's 8%, r²SCAN's 6% and HISS's 3%. HSE06's changes between metals were off by 22% of the measured changes, within our bar of 50%. In crystalline ZnO, the (0/−1) level's depth under the conduction edge was compared with a measured optical threshold. HSE06's was 45% too shallow (0.95 eV), which misses our bar of 0.3 eV, r²SCAN's 72%, DD-PBE0's 30% and HISS's 27%, though a threshold can overstate a level's depth. There HSE06 puts most of the neutral form's hole on N, as is observed. The level's change between oxides is unchecked. HSE06's gap of amorphous InGaZnO₄ is 21% under measured ones, and DD-PBE0's and HISS's are 8 to 9% over.", "cell": {"atoms": "In24 Ga24 Zn24 O96", "side_Å": 13.34, "film's_density_g/cm³": 5.24}, "site": "cell 8, site 117 (InZn2), an O that was chosen at random, apart from its cell's others", "that_O_in_the_perfect_film": {"its_metals_(and_how_many_O_each_has)": "Zn at 1.86 Å (3 O), Zn at 1.89 Å (4 O), In at 2.05 Å (5 O)", "Bader_charge_e": -1.25, "electron's_potential_energy_over_the_mean_at_O_eV": 0.27, "atoms_within_3.5_Å_of_it_xyz": "O 0.00 0.00 0.00; Zn -1.29 -0.92 0.96; Zn -0.50 1.81 -0.19; In 1.43 -1.17 -0.88; O 2.59 0.68 -1.59; O 0.83 -3.08 -0.06; O 0.87 2.80 -1.27; O -2.01 -2.57 0.17; O -2.78 1.66 -0.52; O 3.11 -1.02 0.41; O -2.55 -0.74 -2.06; O -2.55 -0.25 2.18"}, "cell's_gap_eV": {"r²SCAN": 1.46, "HSE06": 2.59, "DD-PBE0": 3.84, "HISS": 3.47, "HSE06, relaxed": 2.65}, "calculated_static_permittivity_in_the_correction": 10.0, "charges": [{"charge": "+1", "starting_structures": "33", "it_is": "N bonded to an O", "bonds": ["O–N at 1.543 Å"], "its_anions": [{"atom": "O", "its_metals_(and_how_many_O_each_has)": "Ga at 2.06 Å (4 O), In at 2.14 Å (4 O)", "Bader_charge_e": -0.9}, {"atom": "N", "its_metals_(and_how_many_O_each_has)": "Zn at 1.96 Å (2 O), Zn at 2.02 Å (3 O), In at 2.20 Å (4 O)", "Bader_charge_e": -0.82}], "from_the_chosen_site_Å": 1.79, "film's_change": {"furthest_move": "O by 0.90 Å", "move_over_0.5_Å": "1 O and 1 Zn", "bonds_broken": "1 In–O and 1 Zn–O"}, "atoms_within_3.5_Å_xyz": "O -0.56 -0.31 -0.43; N 0.56 0.31 0.43; Zn -0.13 -0.32 2.16; Zn 0.54 2.32 0.59; Ga -2.01 -1.51 0.40; In 2.52 -0.68 0.19; In -0.55 -0.65 -2.55; O -0.89 -2.13 1.70; O -1.85 2.27 0.56; O 2.00 -2.55 1.11; Zn -2.52 1.21 2.04", "its_own_atoms'_wavenumbers_cm⁻¹": [714, 567, 542, 446, 330, 225], "formation_energy_eV": {"r²SCAN": 5.54, "HSE06": 5.72, "DD-PBE0": 6.32, "HISS": 6.36, "HSE06, relaxed": 5.74}, "of_which_the_images'_correction_in_r²SCAN_eV": 0.15, "to_add_for_a_free_energy_eV": {"against": "1 bar of N₂ and 0.2 bar of O₂"}}, {"charge": "0", "starting_structures": "7, of which 1 shared their charge with a band, or had no bond to hold it and 5 spread the hole over many atoms", "its_anions": [{"atom": "N", "its_metals_(and_how_many_O_each_has)": "Zn at 1.89 Å (2 O), Zn at 1.91 Å (3 O), In at 2.10 Å (4 O)", "Bader_charge_e": -1.06, "spin": 0.81}], "atoms_with_at_least_0.1_of_the_hole's_spin": [{"atom": "N", "its_metals_(and_how_many_O_each_has)": "Zn at 1.89 Å (2 O), Zn at 1.91 Å (3 O), In at 2.10 Å (4 O)", "Bader_charge_e": -1.06, "spin": 0.81, "is_the_defect's_own_atom": true}], "from_the_chosen_site_Å": 0.07, "film's_change": {"furthest_move": "O by 0.23 Å"}, "atoms_within_3.5_Å_xyz": "N 0.00 0.00 0.00; Zn -1.24 -0.94 1.06; Zn -0.52 1.83 -0.17; In 1.48 -1.20 -0.88; O -2.40 -0.72 -2.00; O 2.69 0.90 -1.55; O -2.73 1.68 -0.49; O 0.91 -3.11 -0.07; O -1.96 -2.58 0.22; O 0.81 2.90 -1.22; O 3.21 -1.01 0.32; O -2.52 -0.27 2.24", "formation_energy_eV": {"r²SCAN": 4.21, "HSE06": 4.34, "DD-PBE0": 4.35, "HISS": 4.42, "HSE06, relaxed": 4.32}}, {"charge": "−1", "starting_structures": "34", "it_is": "a nitride ion", "its_anions": [{"atom": "N", "its_metals_(and_how_many_O_each_has)": "Zn at 1.92 Å (2 O), Zn at 1.95 Å (2 O), In at 2.15 Å (4 O), In at 2.26 Å (4 O)", "Bader_charge_e": -1.48}], "from_the_chosen_site_Å": 1.48, "film's_change": {"furthest_move": "O by 1.57 Å", "move_over_0.5_Å": "11 O, 4 Zn, 1 Ga and 2 In", "bonds_broken": "1 In–O and 4 Zn–O", "bonds_made": "2 In–O, 1 Ga–O and 5 Zn–O"}, "atoms_within_3.5_Å_xyz": "N 0.00 0.00 0.00; Zn -1.04 -0.58 1.50; Zn 0.35 1.88 0.36; In 1.86 -1.04 0.31; In -1.00 -0.72 -1.89; O 3.09 0.69 -0.31; O -2.66 1.92 0.45; O 2.33 -1.65 -1.70; O -1.59 -2.51 1.54; O -2.66 -1.83 -1.07; O 1.43 -2.96 1.20", "its_own_atoms'_wavenumbers_cm⁻¹": [559, 541, 480], "formation_energy_eV": {"r²SCAN": 3.68, "HSE06": 3.72, "DD-PBE0": 3.3, "HISS": 3.75, "HSE06, relaxed": 3.67}, "of_which_the_images'_correction_in_r²SCAN_eV": 0.11, "to_add_for_a_free_energy_eV": {"against": "1 bar of N₂ and 0.2 bar of O₂"}}], "between_the_charges'_forms_in_r²SCAN_Å": {"+1 and 0": 1.8, "+1 and −1": 0.7, "0 and −1": 1.5}, "levels_from_the_conduction_edge_eV": {"(+1/−1)": {"r²SCAN": -0.93, "HSE06": -1.0, "DD-PBE0": -1.51, "HISS": -1.3, "HSE06, relaxed": -1.03}, "(+1/0)": {"r²SCAN": -1.33, "HSE06": -1.38, "DD-PBE0": -1.97, "HISS": -1.93, "HSE06, relaxed": -1.42}, "(0/−1)": {"r²SCAN": -0.53, "HSE06": -0.62, "DD-PBE0": -1.05, "HISS": -0.67, "HSE06, relaxed": -0.64}}, "those_levels_over_the_valence_edge_eV": {"(+1/−1)": {"r²SCAN": 0.53, "HSE06": 1.59, "DD-PBE0": 2.33, "HISS": 2.17, "HSE06, relaxed": 1.62}, "(+1/0)": {"r²SCAN": 0.13, "HSE06": 1.21, "DD-PBE0": 1.87, "HISS": 1.54, "HSE06, relaxed": 1.22}, "(0/−1)": {"r²SCAN": 0.93, "HSE06": 1.97, "DD-PBE0": 2.79, "HISS": 2.8, "HSE06, relaxed": 2.01}}, "correlation_energy_U,_the_second_electron's_level_less_the_first's_eV": {"r²SCAN": 0.8, "HSE06": 0.75, "DD-PBE0": 0.92, "HISS": 1.26, "HSE06, relaxed": 0.78}, "stablest_of_these_charges_at_the_conduction_edge,_before_any_hop": {"r²SCAN": "−1", "HSE06": "−1", "DD-PBE0": "−1", "HISS": "−1", "HSE06, relaxed": "−1"}, "those_methods_agree_on_it": true, "formation_energy_of_this_site's_bare_vacancy,_before_any_settling_elsewhere,_by_charge_eV": {"+2": {"r²SCAN": 3.26, "HSE06": 3.74, "DD-PBE0": 4.92, "HISS": 4.98, "HSE06, relaxed": 3.83}, "0": {"r²SCAN": 3.26, "HSE06": 3.21, "DD-PBE0": 3.3, "HISS": 3.62, "HSE06, relaxed": 3.22}}, "energy_of_filling_it_from_½N₂,_with_electrons_at_the_conduction_edge_eV": {"from charge 0 to −1": {"r²SCAN": 0.42, "HSE06": 0.51, "DD-PBE0": 0.0, "HISS": 0.14, "HSE06, relaxed": 0.46}, "from charge +2 to −1": {"r²SCAN": 0.42, "HSE06": -0.02, "DD-PBE0": -1.62, "HISS": -1.23, "HSE06, relaxed": -0.15}}, "note_on_the_runs": "A run of rough relaxations has up to four, with the time of all and the steps of the longest.", "run_times": ["rough r²SCAN relaxations of a search, in our DFT code, 35 runs (168 atoms): 75 to 2,176 s each on 4 vCPUs (AMD EPYC, Intel Xeon).", "relaxations with a learned potential, and not DFT, 2 runs (168 atoms): 6 to 8 s each on one shared H100.", "r²SCAN relaxation and single point, in our DFT code, 5 runs (168 atoms): 212 to 584 s each on 8 vCPUs (AMD EPYC, Intel Xeon).", "single points in HSE06, DD-PBE0, HISS, with the search for lower states, in our DFT code, 3 runs (168 atoms): 44 to 103 s each on one H100.", "HSE06 relaxation and single point, in our DFT code, 3 runs (168 atoms): 23 to 46 s each on one H100.", "r²SCAN force constants by finite differences, in our DFT code, 3 runs (168 atoms): 302 to 625 s each on 8 vCPUs (AMD EPYC, Intel Xeon).", "the molecule N₂ in each method, with its modes, in our DFT code (2 atoms): 323 s on 8 vCPUs (Intel Xeon).", "the molecule O₂ in each method, in our DFT code (2 atoms): 46 s on one H200.", "rough r²SCAN relaxations of a search, in our DFT code (168 atoms): 48 s on 8 vCPUs (AMD EPYC).", "single points in HSE06, DD-PBE0, HISS, with the search for lower states, in our DFT code (168 atoms): 45 s on one H200.", "HSE06 relaxation and single point, in our DFT code (168 atoms): 22 s on one H200.", "single points in r²SCAN, HSE06, DD-PBE0, HISS, with the search for lower states, in our DFT code (168 atoms): 135 s on one H200.", "single points in HSE06, with the search for lower states, in our DFT code (168 atoms): 37 s on one H200."]}